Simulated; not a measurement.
{"formula": "Hf2Rh3Pt3", "space_group": "Pmmm", "property": "relaxed structure and formation energy", "method": {"name": "r²SCAN", "program": "dft", "known_error": "On alloys and other crystals with few anions or none in our tests, it missed measured formation enthalpies by 0.05 eV per atom and volumes by 1.5% on average. Its competing phases and elements may have used any of our builds. Put on one zero, their energies agreed within 0.13 meV per atom in nine of ten, but about one magnetic run in fifty ended in another state."}, "notes": ["A learned potential took the relaxation's first steps, and DFT finished it. No distortion of lower symmetry was looked for, except any that an order of spins or orbitals brings, so the crystal may be unstable against one.", "The values with spin–orbit coupling rest on a further run, with no atom moved. All the others leave it out.", "The hull is built from a list of measured and predicted phases of these elements, in the same method. Most of those were relaxed by a learned potential and then loosely by DFT, which in a few left the potential's cell as it was.", "In our tests the cohesive energies of 22 transition metals missed by 0.4 eV per atom on average, and a compound carries its elements' errors in proportion.", "The states at the Fermi level are averaged over about 0.1 eV.", "A label such as Rh1 counts that element's sites, in the structure's order.", "The formation energy is relative to hcp Hf, fcc Rh and fcc Pt.", "Our list of phases has no other structure of this formula, so none was compared."], "structure": {"cell": {"a": 3.956, "b": 4.001, "c": 7.82}, "sites": [["Hf", "2q", 0, 0, 0.2452], ["Rh", "1b", 0.5, 0, 0], ["Rh", "1d", 0.5, 0, 0.5], ["Rh", "1e", 0, 0.5, 0], ["Pt", "1g", 0, 0.5, 0.5], ["Pt", "2t", 0.5, 0.5, 0.2484]], "relaxed_in": "r²SCAN", "before_relaxation": {"source": "a calculated one from the Alexandria database", "space_group": "Pmmm", "cell": {"a": 3.984, "b": 4.021, "c": 7.887}, "sites": [["Hf", "2q", 0, 0, 0.2457], ["Rh", "1b", 0.5, 0, 0], ["Rh", "1d", 0.5, 0, 0.5], ["Rh", "1e", 0, 0.5, 0], ["Pt", "1g", 0, 0.5, 0.5], ["Pt", "2t", 0.5, 0.5, 0.2486]]}}, "values": {"formation_energy_eV_per_atom": -1.017, "energy_above_hull_meV_per_atom": 0, "cohesive_energy_eV_per_atom": 6.78, "band_gap_eV": 0.0, "states_at_fermi_level_per_eV_per_atom": 0.68, "unenhanced_sommerfeld_coefficient_mJ_per_K2_per_mol_of_atoms": 1.6, "density_g_per_cm3": 16.78, "volume_Å3_per_atom": 15.47, "magnetic_order": "none", "formation_energy_with_spin_orbit_eV_per_atom": -1.009, "band_gap_with_spin_orbit_eV": 0.0, "states_at_fermi_level_with_spin_orbit_per_eV_per_atom": 0.65, "dimensions_of_bonding": 3, "is_polar": false, "nearest_neighbours_Å": {"Hf–Rh": 2.76, "Rh–Pt": 2.77, "Pt–Pt": 2.79}, "neighbours": {"Hf": "6 Rh (2 at 2.76, 2 at 2.77 and 2 at 2.81 Å) and 6 Pt (4 at 2.81 and 2 at 2.82 Å) [cuboctahedron]", "Rh1": "4 Hf at 2.76 Å, 4 Pt at 2.79 Å and 4 Rh at 2.81 Å [cuboctahedron]", "Rh2": "8 Pt at 2.81 Å and 4 Hf at 2.81 Å [cuboctahedron]", "Rh3": "4 Hf at 2.77 Å, 4 Pt at 2.77 Å and 4 Rh at 2.81 Å [cuboctahedron]", "Pt1": "4 Pt at 2.79 Å, 4 Rh at 2.81 Å and 4 Hf at 2.82 Å [cuboctahedron]", "Pt2": "6 Rh (2 at 2.77, 2 at 2.79 and 2 at 2.81 Å), 2 Pt at 2.79 Å and 4 Hf at 2.81 Å [cuboctahedron]"}, "shortest_distances_of_other_pairs_Å": {"Hf–Hf": 3.84}, "lowest_mixture_of_other_formulas": [{"formula": "HfRh2Pt", "space_group": "P4/mmm", "share_of_atoms": 0.5, "formation_energy_eV_per_atom": -0.955, "structure_is_from": "Alexandria"}, {"formula": "HfRhPt2", "space_group": "P4/mmm", "share_of_atoms": 0.5, "formation_energy_eV_per_atom": -1.076, "structure_is_from": "OQMD"}], "energy_above_that_mixture_meV_per_atom": -2}, "notes_on_the_results": {"notes": ["The relaxed crystal is itself among the listed phases, one from Alexandria.", "No lower state came from starting with parallel or opposed spins."]}, "run_times": {"relaxation_and_ground_state": ["The learned potential PET-MAD, first guess at the structure, which DFT may not use (8 atoms): 9 s on 4 vCPUs (AMD EPYC).", "r²SCAN single point, 11 runs (8 atoms): from 10 s (280 k-points, light settings) to 21 s (700 k-points) on 4 vCPUs (AMD EPYC), summing to 2.9 min.", "r²SCAN single point, 2 runs (16 atoms, spin-polarised, light settings): 21 s (150 k-points) and 24 s (160 k-points) on 16 vCPUs (AMD EPYC).", "r²SCAN relaxation, 2 runs (8 atoms): 9 s (294 k-points, 5 steps) and 13 s (700 k-points, 3 steps) on 16 vCPUs (AMD EPYC).", "r²SCAN single point with band energies (8 atoms, 392 k-points, bands at 296 k-points): 10 s on 16 vCPUs (AMD EPYC).", "r²SCAN single point with density of states (8 atoms, 144 k-points, 1,152-point k-mesh for the density of states): 25 s on 4 vCPUs (AMD EPYC).", "r²SCAN+SOC single point with density of states (8 atoms, 144 k-points, 1,152-point k-mesh for the density of states): 31 s on 16 vCPUs (AMD EPYC).", "Together these used 43 vCPU-minutes."]}}